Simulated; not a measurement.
{"formula": "Cu2SnS3", "space_group": "Cc", "property": "relaxed structure and ground state", "method": {"name": "B3LYP", "program": "dft", "in_general": "The crystal is relaxed with density functional theory in a plane-wave PAW code, using B3LYP, a hybrid functional that was fitted to molecules, with a fifth of exact exchange, with spin. DFT starts from a learned potential's guess (PET-MAD or PET-OMat) where that lies near the starting structure, and from the starting structure too where the guess goes far. A few collinear magnetic orders are tried wherever a moment survives, and the relaxation keeps the starting symmetry unless such an order lowers it. All this is at 0 K, for perfectly ordered crystals, without zero-point energy, spin–orbit coupling, a Hubbard U or long-range dispersion forces. Here r²SCAN relaxes each crystal first and searches its magnetic orders. B3LYP then relaxes it again on a coarser k-mesh, and its energy is corrected to the usual mesh by the change that r²SCAN shows between the two. In HSE06, where we tested it, that leaves an error of about 2 meV per atom in an insulator, and up to 20 in a metal. Where both functionals give a crystal no moments and a gap of over 0.15 eV, and r²SCAN shows that the coarser mesh displaces its structure, that is corrected in the same way."}, "values": {"volume_Å3_per_atom": 21.51, "density_g_per_cm3": 4.4, "formation_energy_eV_per_atom": -0.445, "band_gap_eV": 0.91, "least_direct_gap_eV": 0.91, "magnetic_order": "none"}, "structure": {"cell": {"a": 6.802, "b": 11.802, "c": 6.817, "beta": 109.37}, "sites": [["Cu", "4a", 0, 0.0831, 0], ["Cu", "4a", 0.0187, 0.2445, 0.4987], ["Sn", "4a", 0.0284, 0.4089, 0.0178], ["S", "4a", 0.3838, 0.086, 0.1262], ["S", "4a", 0.3853, 0.2548, 0.6334], ["S", "4a", 0.4039, 0.4159, 0.1332]], "relaxed_in": "B3LYP", "starting_structure": "a measured one from the Crystallography Open Database", "before_relaxation": {"space_group": "Cc", "cell": {"a": 6.656, "b": 11.525, "c": 6.658, "beta": 109.51}, "sites": [["Cu", "4a", 0, 0.0832, 0], ["Cu", "4a", 0.0045, 0.2475, 0.4996], ["Sn", "4a", 0.007, 0.4147, 0.0023], ["S", "4a", 0.3563, 0.0905, 0.0967], ["S", "4a", 0.3751, 0.2679, 0.6327], ["S", "4a", 0.4043, 0.4104, 0.1094]]}}, "measured": ["Measured at an unlisted temperature: a = 6.656 Å, b = 11.525 Å, c = 6.658 Å and β = 109.51° (Kumar et al., Journal of Materials Chemistry A, 2021; COD 7246217). The relaxed volume is 7.2% larger. In the measured cell, the relaxed fractional coordinates put every atom within 0.17 Å of its measured place."], "notes_on_the_results": {"notes": ["Relaxed Cu₂SnS₃: space group Cc, 12 atoms in the primitive cell, 21.51 Å³ per atom, 4.40 g/cm³", "Neighbours: Cu1 has 4 S at 2.35 to 2.46 Å [CuS₄ tetrahedron, angles 105 to 113°]. Cu2 has 4 S (2 at 2.35, 1 at 2.36 and 1 at 2.48 Å) [CuS₄ tetrahedron, angles 107 to 114°]. Sn has 4 S (2 at 2.41 and 2 at 2.52 Å) [SnS₄ tetrahedron, angles 104 to 115°]. S1 has 2 Cu at 2.46 and 2.48 Å and 2 Sn at 2.52 Å. S2 has 3 Cu (1 at 2.35 and 2 at 2.36 Å) and 1 Sn at 2.41 Å. S3 has 3 Cu (2 at 2.35 and 1 at 2.37 Å) and 1 Sn at 2.41 Å. The shortest Cu–Sn distance is 3.76 Å and Cu–Cu 3.85 Å.", "Formation energy: −0.445 eV per atom, from fcc Cu (space group Fm-3m), grey Sn (space group Fd-3m) and orthorhombic S₈ (space group Fddd).", "Magnetism: no moments. No lower state with moments came from a search in r²SCAN, or from a start with high spins in B3LYP.", "r²SCAN had relaxed the crystal to 19.98 Å³ per atom.", "Band gap (B3LYP): 0.91 eV, direct, at Γ. On this structure r²SCAN has no gap."]}, "run_times": {"this_calculation": ["r²SCAN single point, 4 runs (12 atoms): from 12 s (63 k-points) to 20 s (192 k-points) on 4 vCPUs (AMD EPYC), summing to 60 s.", "r²SCAN single point, 4 runs (12 atoms): from 12 s to 19 s (both of those: 135 k-points, spin-polarised, light settings) on 16 vCPUs, summing to 58 s.", "r²SCAN relaxation (12 atoms, 84 k-points, 4 steps): 8 s on 16 vCPUs (AMD EPYC).", "B3LYP single point, 3 runs (12 atoms): from 27 s (4×4×4 k-mesh) to 2.2 min (63 k-points, spin-polarised) on 16 vCPUs (AMD EPYC), summing to 3.3 min.", "B3LYP single point, 3 runs (12 atoms): from 76 s (4×4×4 k-mesh) to 5.0 min (63 k-points, spin-polarised) on 16 vCPUs, summing to 11 min.", "PBEsol+U single point (12 atoms, 18 k-points, spin-polarised): 7 s on 4 vCPUs (AMD EPYC).", "B3LYP relaxation (12 atoms, 63 k-points, 6 steps): 4.0 min on 16 vCPUs (Intel Xeon).", "r²SCAN single point with band energies, 3 runs (12 atoms, 192 k-points): from 9 s (bands at 28 k-points) to 55 s (bands at 270 k-points) on 16 vCPUs, summing to 88 s.", "B3LYP single point with band energies, 2 runs (12 atoms, 4×4×4 k-mesh): 50 s (bands at 5 k-points) and 70 s (bands at 4 k-points) on 16 vCPUs (AMD EPYC).", "Together these used 6.1 vCPU-hours."]}}